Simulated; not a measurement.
{"material": "Al0.75Sc0.25N with O on 6.25% of the anion sites and compensating vacancies on 2.08% of the cation sites, as a (0001) film at +3% biaxial strain", "series": ["Al0.75Sc0.25N with 3 O on anion sites and 1 cation vacancy, in a cell of 48 formula units, as a film: the strain changes"], "method": "Plane-wave PAW DFT in our DFT code, with static nuclei, in a neutral periodic cell of 48 formula units, Al35Sc12N45O3. Structures were searched with the learned potential PET-MAD, which also proposed the steps, and relaxed on r²SCAN+rVV10's forces at the k-point (¼, ¼, ¼). Values in r²SCAN, PBEsol and LDA are each relaxed again in that functional, on its own lattice, and HSE06's are single points on the r²SCAN+rVV10 structures. Energies, gaps and charges are taken on four k-points that include Γ, after a search for lower electronic states, which also tries spin in the main method, and in the others if the gap is narrow. A gap is between the last filled and the first empty level there, a defect's included. The smooth cutoff is centred at 570 eV, or 510 eV in HSE06. The film is a bulk cell with no surfaces, whose plane is held at this strain from the same composition's stress-free wurtzite phase (positive is tensile). Its height is free. The cations are in one fixed quasi-random arrangement. Coordinations are Hoppe's effective ones, with their weighted bond lengths. PET-MAD tried each compensating vacancy or guest anion on each site in turn, separately in each stress-free phase. The layered structure is the wurtzite's own cell, relaxed with each column's mean buckling held at zero, so it needn't be a minimum. Two cells' levels are lined up by the mean electrostatic potential at their N atoms. There is no vibrational, surface or interface energy.", "known_errors": ["The checks against measurements give mean differences, for r²SCAN+rVV10 unless another method is named. Our marks were set beforehand. A value's is in brackets, and changes between compositions or stresses have to be within 50% of their size, with 80% going the right way.", "The lattice constant a, against AlScN and GaScN films: 0.8% off on 13 values (mark 1%); the changes are 31% off; 9 of 9 go the right way. This met our marks.", "The ratio c/a, against AlScN, AlBN, GaScN and ZnMgO films: 0.9% off on 20 values (mark 1.5%); the changes are 33% off; 12 of 12 go the right way. This met our marks.", "The HSE06 gap, against AlScN, AlBN, AlYN and ZnMgO films: 12% off on 13 values (mark 10%); the changes are 39% off; 7 of 8 go the right way. This missed our marks.", "The dopant's share past which rock salt is lower than wurtzite, against where it first appears in films: 33% off on 4 values (mark 25%). This missed our marks. It's 49% against 35 to 40% in AlScN, 37% against 58% in ZnMgO, and 19% against 30% in AlCrN.", "Other dopants weren't checked, nor the effects of vacancies or strain.", "VASP's r²SCAN+rVV10 differs by 1% on 7 energies (of 339 meV per formula unit on average).", "In undoped crystals, on 33 energies (of 350 meV per formula unit on average), the differences from the RPA are 3% for r²SCAN+rVV10, 5% for r²SCAN, 9% for PBEsol, 6% for LDA and 4% for HSE06.", "A doped cell's stress-free phases are searched twice, the second time harder. So a lower form may remain.", "Another quasi-random arrangement of the dopants changed 36 energies between phases by 5% on average, and 27 meV per formula unit at most."], "energy_over_the_wurtzite_phase_meV_per_formula_unit": {"layered hexagonal (held flat)": {"r²SCAN+rVV10": 108.7, "r²SCAN": 118.8, "PBEsol": 76.1, "LDA": 68.0, "HSE06": 111.5, "methods_agree_on_the_sign": "yes"}}, "lowest_of_these": {"r²SCAN+rVV10": "wurtzite", "r²SCAN": "wurtzite", "PBEsol": "wurtzite", "LDA": "wurtzite", "HSE06": "wurtzite"}, "changes": {"from": "Al0.75Sc0.25N with O on 6.25% of the anion sites and compensating vacancies on 2.08% of the cation sites, as a (0001) film at 0% biaxial strain", "the layered hexagonal (held flat) phase's energy over the wurtzite phase's, in meV per formula unit": {"r²SCAN+rVV10": -174.2, "r²SCAN": -173.0, "PBEsol": -165.6, "LDA": -171.0, "HSE06": -172.3, "methods_agree_on_the_sign": "yes"}, "the wurtzite phase's gap, in eV": {"r²SCAN+rVV10": -0.31, "r²SCAN": -0.28, "PBEsol": -0.33, "LDA": -0.37, "HSE06": -0.3, "methods_agree_on_the_sign": "yes"}, "the wurtzite phase's last filled and first empty levels, in eV": {"HSE06": [0.21, -0.1]}}, "phases": {"wurtzite": {"search": "PET-MAD relaxed 17 starts, of which 17 kept this phase, and r²SCAN+rVV10 refined 1.", "r²SCAN+rVV10": {"a_A": 3.318, "c_A": 4.838, "c_over_a": 1.458, "mean_u": 0.4077, "least_and_most_buckling_of_a_column_A": [0.04, 0.57], "volume_per_cation_site_A3": 23.06, "by_element": {"Al": {"coordination": 4.0, "bond_A": 1.918, "bader_charge_e": 2.5}, "Sc": {"coordination": 4.2, "bond_A": 2.105, "bader_charge_e": 1.92}, "N": {"coordination": 3.8, "bond_A": 1.953, "bader_charge_e": -2.35}, "O": {"coordination": 2.7, "bond_A": 1.886, "bader_charge_e": -1.6}}, "mean_stress_in_the_plane_GPa": 9.0}, "r²SCAN": {"a_A": 3.322, "c_A": 4.857}, "PBEsol": {"a_A": 3.325, "c_A": 4.814}, "LDA": {"a_A": 3.299, "c_A": 4.76}, "gap_eV": {"r²SCAN+rVV10": 3.42, "r²SCAN": 3.46, "PBEsol": 2.92, "LDA": 2.87, "HSE06": 4.32}, "lowest_sites_found": [{"what": "cation vacancy", "bonded_sites": ["N", "O", "O", "O"]}, {"what": "O", "bonded_sites": ["Al", "Al", "Al", "vacancy"], "nearest_vacancy_A": 2.0}, {"what": "O", "bonded_sites": ["Al", "Sc", "Sc", "vacancy"], "nearest_vacancy_A": 2.0}, {"what": "O", "bonded_sites": ["Al", "Sc", "Sc", "vacancy"], "nearest_vacancy_A": 2.0}]}, "layered hexagonal (held flat)": {"r²SCAN+rVV10": {"a_A": 3.318, "c_A": 4.328, "c_over_a": 1.304, "mean_u": 0.5, "least_and_most_buckling_of_a_column_A": [0.0, 0.0], "volume_per_cation_site_A3": 20.63, "by_element": {"Al": {"coordination": 4.2, "bond_A": 1.918, "bader_charge_e": 2.52}, "Sc": {"coordination": 4.7, "bond_A": 2.074, "bader_charge_e": 1.88}, "N": {"coordination": 4.2, "bond_A": 1.952, "bader_charge_e": -2.35}, "O": {"coordination": 3.0, "bond_A": 1.914, "bader_charge_e": -1.62}}, "mean_stress_in_the_plane_GPa": -10.1}, "r²SCAN": {"a_A": 3.322, "c_A": 4.339}, "PBEsol": {"a_A": 3.325, "c_A": 4.319}, "LDA": {"a_A": 3.299, "c_A": 4.273}, "gap_eV": {"r²SCAN+rVV10": 2.34, "r²SCAN": 2.36, "PBEsol": 1.93, "LDA": 1.88, "HSE06": 3.2}, "last_filled_and_first_empty_levels'_shifts_from_the_wurtzite_phase_eV": {"HSE06": [0.89, -0.24]}}}, "r²SCAN+rVV10_structure_of_the_wurtzite_phase": {"cell_A": [[9.954, 0.0, 0.0], [0.0, 11.494, 0.0], [0.0, 0.0, 9.675]], "fractional_positions": {"Al": "0.9975 0.0021 0.0034; 0.1538 0.2481 0.0022; 0.9976 0.1626 0.2533; 0.1641 0.4139 0.2558; 0.9934 0.0005 0.5031; 0.1493 0.2522 0.5039; 0.9920 0.1675 0.7537; 0.1530 0.4139 0.7515; 0.9958 0.4985 0.0004; 0.0048 0.6690 0.2539; 0.1566 0.9166 0.2556; 0.9927 0.4978 0.5059; 0.1555 0.7529 0.5091; 0.9899 0.6633 0.7494; 0.1577 0.9204 0.7494; 0.3293 0.1749 0.2621; 0.5026 0.4108 0.2688; 0.5106 0.2463 0.5041; 0.5069 0.7558 0.9978; 0.5081 0.9200 0.2568; 0.5128 0.7519 0.5066; 0.5060 0.9139 0.7479; 0.8347 0.2471 0.0033; 0.6689 0.1608 0.2575; 0.6753 0.9975 0.5067; 0.8335 0.2499 0.5040; 0.6755 0.1659 0.7507; 0.8367 0.4169 0.7571; 0.6710 0.5021 0.9996; 0.8413 0.7489 0.0033; 0.8381 0.9177 0.2552; 0.6798 0.5029 0.5074; 0.8347 0.7500 0.5016; 0.6789 0.6713 0.7560; 0.8413 0.9138 0.7502", "Sc": "0.1600 0.7518 0.9839; 0.3309 0.0039 0.9986; 0.5005 0.2592 0.9961; 0.3323 0.9937 0.4834; 0.3253 0.1677 0.7312; 0.5059 0.4199 0.7299; 0.3324 0.6666 0.2467; 0.3241 0.4923 0.4826; 0.3346 0.6677 0.7334; 0.6763 0.9979 0.9896; 0.8360 0.4126 0.2395; 0.6689 0.6688 0.2378", "N": "0.9993 0.0017 0.2006; 0.1608 0.2500 0.2000; 0.9942 0.1629 0.4492; 0.1389 0.4078 0.4492; 0.9969 0.0047 0.6983; 0.1424 0.2552 0.6979; 0.9938 0.1646 0.9508; 0.0164 0.5081 0.1932; 0.1573 0.7578 0.2005; 0.9985 0.6632 0.4528; 0.1460 0.9108 0.4515; 0.9955 0.5005 0.7026; 0.1470 0.7556 0.7105; 0.9857 0.6544 0.9436; 0.1538 0.9275 0.9453; 0.3318 0.0041 0.2284; 0.5009 0.2468 0.2169; 0.3285 0.1830 0.4645; 0.5223 0.4105 0.4715; 0.3325 0.9842 0.7046; 0.5145 0.2403 0.7021; 0.3177 0.1798 0.9487; 0.3352 0.4850 0.2541; 0.4993 0.7657 0.1930; 0.3329 0.6841 0.4743; 0.5201 0.9115 0.4531; 0.3138 0.4898 0.7029; 0.5221 0.7529 0.7017; 0.5026 0.9110 0.9427; 0.6709 0.9990 0.2073; 0.8327 0.2343 0.1994; 0.6717 0.1616 0.4551; 0.8334 0.4148 0.4550; 0.6748 0.9991 0.7076; 0.8331 0.2526 0.7011; 0.6772 0.1734 0.9456; 0.8337 0.4145 0.9605; 0.6520 0.4908 0.1939; 0.8499 0.7570 0.1993; 0.6717 0.6651 0.4534; 0.8349 0.9149 0.4524; 0.6884 0.5120 0.7037; 0.8361 0.7526 0.6980; 0.6718 0.6687 0.9594; 0.8517 0.9064 0.9456", "O": "0.1275 0.3989 0.9401; 0.5311 0.4227 0.9368; 0.3486 0.6905 0.9483"}}, "run_times": ["one phase's search with PET-MAD, and its r²SCAN+rVV10 relaxations in our DFT code, 2 runs (95 atoms): 926 to 4,198 s each on 4 vCPUs (AMD EPYC).", "one phase's r²SCAN+rVV10 relaxations in our DFT code as a clamped film, with starts and steps from PET-MAD (95 atoms): 180 s on 8 vCPUs (Intel Xeon).", "one route's r²SCAN+rVV10 relaxations and elastic bands in our DFT code, with starts and steps from PET-MAD (95 atoms): 544 s on 8 vCPUs (AMD EPYC 9755).", "r²SCAN+rVV10 single points in our DFT code, with a search for lower electronic states and Bader charges (95 atoms): 544 s on 8 vCPUs (AMD EPYC 9755).", "the phases, bands and saddle relaxed again in r²SCAN, in our DFT code, with steps from PET-MAD (95 atoms): 395 s on 8 vCPUs (AMD EPYC 9755).", "r²SCAN single points in our DFT code, with a search for lower electronic states (95 atoms): 219 s on 8 vCPUs (AMD EPYC 9755).", "the phases, bands and saddle relaxed again in PBEsol, in our DFT code, with steps from PET-MAD (95 atoms): 340 s on 8 vCPUs (AMD EPYC 9755).", "PBEsol single points in our DFT code, with a search for lower electronic states (95 atoms): 47 s on 8 vCPUs (AMD EPYC 9755).", "the phases, bands and saddle relaxed again in LDA, in our DFT code, with steps from PET-MAD (95 atoms): 302 s on 8 vCPUs (AMD EPYC 9755).", "LDA single points in our DFT code, with a search for lower electronic states (95 atoms): 49 s on 8 vCPUs (AMD EPYC 9755).", "HSE06 single points in our DFT code, with a search for lower electronic states (95 atoms): 26 s on one H100."]}